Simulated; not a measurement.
{"material": "monolayer WSe₂ on Ti₃C₂Cl₂", "family": "contacts to monolayer semiconductors", "design": {"channel": "WSe2", "contact": "Ti3C2Cl2", "face": null}, "system": "monolayer WSe₂ on Ti₃C₂Cl₂", "channel": "WSe₂", "contact": "Ti₃C₂Cl₂", "contact_structure": "chlorine-ended MXene", "contact_face": "(0001)", "method": "One unstrained sheet on a slab of the contact, relaxed in r²SCAN+rVV10 by our DFT code, with 0.1 eV of Gaussian smearing, from a structure that the learned potential PET-MAD had chosen and relaxed. The free sheet's HSE06 band edges, with spin–orbit shifts from r²SCAN in VASP, are placed by the electrostatic potential at the sheet's innermost atoms. The values are the cells' weighted mean.", "check_against_measurements": {"summary": "Against published spectra of 18 monolayers on clean conductors (such as those of Bruix et al.), hole barriers were 0.20 eV off (root mean square, and 0.64 at worst), and the change from one channel to another 0.13 eV off, while three monolayer transistors' electron barriers (Xing et al. and Liu et al.) were 0.16 to 0.63 eV under the calculated ones. The change from one contact to another is much less sure: in those spectra it was 0.23 eV off, no better than predicting no change (0.20), and in devices, mostly of thicker flakes that were calculated as one sheet, it was 0.34 eV off against 0.42, a gain that rests on one laboratory's series, with only 5 of 14 large calculated changes measured at half their size or more. One more measured contact gave no result, as its relaxation didn't settle. A later comparison, with one spectrum each of MoSSe, WSSe, PtTe₂, phosphorene, arsenene and PbI₂ (such as that of Sakano et al.), was worse: their hole barriers were 0.38 eV off (0.73 for phosphorene), and a change of channel 0.41 eV, against 0.73 for predicting none. Beyond those, only the dichalcogenides of Mo and W, PtSe₂, InSe and GaSe were compared. The other properties, the metallic compounds and most of the other contacts weren't.", "properties": {"electron barrier": {"bar": "missed, with an error of 0.23 eV in a change of contact in spectra, against 0.20 for predicting no change, though it met the bar in devices and, over all the spectra, for a change of channel", "least_change_taken_as_resolved": "0.45 eV"}, "hole barrier": {"bar": "missed, with an error of 0.23 eV in a change of contact in spectra, against 0.20 for predicting no change, though it met the bar in devices and, over all the spectra, for a change of channel", "least_change_taken_as_resolved": "0.45 eV"}}, "failed": {"a barrier's change between two contacts, against spectra": "an error in a change of 0.23 eV, against a bar of 0.40 and 0.20 for predicting no change, though it beat that against devices"}}, "limits": "This is an ideal, clean and static contact to an undoped sheet, unlike a metal that is evaporated straight onto one. The free sheet's edges are moved rigidly, which leaves out the contact's screening of the gap and the mixing of their states. Barriers read from transistors can be far lower. Only pure Fe, Co and Ni have spin, and no charge density wave is looked for, though a contact's free top layer can relax into one. The sheet can shift one thin slab's work function by up to about 0.3 eV.", "definitions": "The electron barrier is the sheet's conduction edge less the Fermi level, and the hole barrier the Fermi level less its valence edge. The spacing is between the two facing planes of atoms. The work of separation parts the two without letting either relax.", "free_sheet": {"structure": "2H", "lattice_A": [3.299, 3.299], "ionisation_energy_eV": 5.229, "electron_affinity_eV": 3.48}, "values": {"electron_barrier_eV": 1.111, "hole_barrier_eV": 0.638, "work_function_of_slab_underside_eV": 4.522, "vacuum_level_change_on_adding_sheet_eV": 0.078, "rigid_work_of_separation_J_per_m2": 0.272, "spacing_between_outer_planes_A": 3.449}, "cells": [{"contact_thickness": "1 layer", "contact_strains": [-0.0012, -0.0012], "area_A2": 113.09, "weight": 1, "values": {"electron_barrier_eV": 1.111, "hole_barrier_eV": 0.638, "work_function_of_slab_underside_eV": 4.522, "vacuum_level_change_on_adding_sheet_eV": 0.078, "rigid_work_of_separation_J_per_m2": 0.272, "spacing_between_outer_planes_A": 3.449}, "largest_force_eV_per_A": 0.003, "structure_from_learned_potential": {"cell_A": [[0.0, 11.427, 0.0], [-9.896, -5.714, 0.0], [0.0, 0.0, 28.863]], "symbols": ["W", "Se", "Se", "W", "Se", "Se", "W", "Se", "Se", "W", "Se", "Se", "W", "Se", "Se", "W", "Se", "Se", "W", "Se", "Se", "W", "Se", "Se", "W", "Se", "Se", "W", "Se", "Se", "W", "Se", "Se", "W", "Se", "Se", "Cl", "Cl", "Cl", "Cl", "Cl", "Cl", "Cl", "Cl", "Cl", "Cl", "Cl", "Cl", "Cl", "Ti", "Ti", "Ti", "Ti", "Ti", "Ti", "Ti", "Ti", "Ti", "Ti", "Ti", "Ti", "Ti", "C", "C", "C", "C", "C", "C", "C", "C", "C", "C", "C", "C", "C", "Ti", "Ti", "Ti", "Ti", "Ti", "Ti", "Ti", "Ti", "Ti", "Ti", "Ti", "Ti", "Ti", "C", "C", "C", "C", "C", "C", "C", "C", "C", "C", "C", "C", "C", "Ti", "Ti", "Ti", "Ti", "Ti", "Ti", "Ti", "Ti", "Ti", "Ti", "Ti", "Ti", "Ti", "Cl", "Cl", "Cl", "Cl", "Cl", "Cl", "Cl", "Cl", "Cl", "Cl", "Cl", "Cl", "Cl"], "positions_A": [[-9.988, 4.476, 20.198], [-9.989, 6.38, 21.862], [-9.99, 6.382, 18.534], [-6.691, 4.475, 20.196], [-6.691, 6.379, 21.861], [-6.688, 6.379, 18.528], [-8.34, 7.332, 20.195], [-8.341, 9.236, 21.859], [-8.34, 9.234, 18.526], [-9.991, 10.188, 20.192], [-9.988, 12.09, 21.859], [-9.986, 12.093, 18.527], [-5.041, 7.328, 20.196], [-5.043, 9.233, 21.862], [-5.035, 9.229, 18.53], [-6.692, 10.185, 20.193], [-6.693, 12.089, 21.86], [-6.688, 12.087, 18.527], [-8.34, 13.044, 20.193], [-8.339, 14.948, 21.861], [-8.336, 14.952, 18.53], [-1.741, 7.328, 20.196], [-1.74, 9.233, 21.863], [-1.736, 9.236, 18.535], [-3.392, 10.184, 20.199], [-3.394, 12.091, 21.863], [-3.393, 12.088, 18.538], [-5.045, 13.043, 20.196], [-5.043, 14.948, 21.862], [-5.043, 14.947, 18.529], [-1.745, 13.046, 20.198], [-1.743, 14.95, 21.861], [-1.747, 14.949, 18.529], [-3.395, 15.9, 20.195], [-3.391, 17.804, 21.861], [-3.388, 17.803, 18.529], [-0.002, -0.008, 15.029], [-0.756, 3.072, 15.038], [-3.041, 0.882, 15.025], [-5.332, -1.31, 15.035], [-7.614, -3.518, 15.041], [-1.528, 6.152, 15.041], [-3.803, 3.958, 15.039], [-6.088, 1.763, 15.038], [-8.375, -0.438, 15.042], [-2.293, 9.232, 15.028], [-4.574, 7.036, 15.041], [-6.852, 4.832, 15.041], [-9.142, 2.634, 15.039], [-8.627, 4.394, 13.332], [-9.388, -3.956, 13.331], [-1.776, -0.439, 13.326], [-4.063, 8.792, 13.33], [-6.345, 6.593, 13.334], [-0.254, 4.836, 13.334], [-2.536, 2.64, 13.33], [-4.822, 0.442, 13.329], [-7.106, -1.756, 13.333], [-1.016, 7.911, 13.331], [-3.3, 5.716, 13.334], [-5.582, 3.518, 13.334], [-7.867, 1.32, 13.334], [-0.508, 9.666, 12.291], [-1.268, 1.318, 12.29], [-3.555, -0.88, 12.29], [-5.839, -3.077, 12.293], [-8.12, 6.151, 12.293], [-2.03, 4.396, 12.293], [-4.314, 2.199, 12.292], [-6.6, -0.0, 12.293], [-8.882, -2.198, 12.294], [-2.793, 7.471, 12.293], [-5.076, 5.274, 12.294], [-7.359, 3.075, 12.294], [-9.643, 0.877, 12.294], [0.0, 0.0, 11.018], [-0.761, 3.078, 11.018], [-3.046, 0.881, 11.017], [-5.331, -1.318, 11.018], [-7.613, -3.515, 11.019], [-1.523, 6.154, 11.019], [-3.807, 3.957, 11.019], [-6.091, 1.759, 11.018], [-8.375, -0.439, 11.019], [-2.285, 9.23, 11.018], [-4.569, 7.033, 11.019], [-6.852, 4.835, 11.019], [-9.135, 2.637, 11.018], [-8.628, 4.395, 9.745], [-9.389, -3.956, 9.745], [-1.776, -0.44, 9.745], [-4.06, 8.79, 9.745], [-6.344, 6.593, 9.745], [-0.254, 4.835, 9.745], [-2.538, 2.637, 9.745], [-4.821, 0.44, 9.745], [-7.105, -1.758, 9.745], [-1.015, 7.911, 9.745], [-3.299, 5.714, 9.745], [-5.582, 3.516, 9.745], [-7.866, 1.318, 9.745], [-0.507, 9.669, 8.7], [-1.269, 1.318, 8.7], [-3.552, -0.879, 8.7], [-5.836, -3.077, 8.7], [-8.12, 6.153, 8.7], [-2.03, 4.395, 8.7], [-4.314, 2.198, 8.7], [-6.598, 0.0, 8.7], [-8.881, -2.198, 8.7], [-2.791, 7.472, 8.7], [-5.075, 5.274, 8.7], [-7.359, 3.077, 8.7], [-9.643, 0.879, 8.7], [0.0, 0.0, 7.0], [-0.761, 3.077, 7.0], [-3.045, 0.879, 7.0], [-5.329, -1.318, 7.0], [-7.612, -3.516, 7.0], [-1.522, 6.153, 7.0], [-3.806, 3.956, 7.0], [-6.09, 1.758, 7.0], [-8.374, -0.44, 7.0], [-2.284, 9.23, 7.0], [-4.568, 7.032, 7.0], [-6.851, 4.835, 7.0], [-9.135, 2.637, 7.0]]}, "structure_after_dft": {"cell_A": [[0.0, 11.427, 0.0], [-9.896, -5.714, 0.0], [0.0, 0.0, 28.863]], "symbols": ["W", "Se", "Se", "W", "Se", "Se", "W", "Se", "Se", "W", "Se", "Se", "W", "Se", "Se", "W", "Se", "Se", "W", "Se", "Se", "W", "Se", "Se", "W", "Se", "Se", "W", "Se", "Se", "W", "Se", "Se", "W", "Se", "Se", "Cl", "Cl", "Cl", "Cl", "Cl", "Cl", "Cl", "Cl", "Cl", "Cl", "Cl", "Cl", "Cl", "Ti", "Ti", "Ti", "Ti", "Ti", "Ti", "Ti", "Ti", "Ti", "Ti", "Ti", "Ti", "Ti", "C", "C", "C", "C", "C", "C", "C", "C", "C", "C", "C", "C", "C", "Ti", "Ti", "Ti", "Ti", "Ti", "Ti", "Ti", "Ti", "Ti", "Ti", "Ti", "Ti", "Ti", "C", "C", "C", "C", "C", "C", "C", "C", "C", "C", "C", "C", "C", "Ti", "Ti", "Ti", "Ti", "Ti", "Ti", "Ti", "Ti", "Ti", "Ti", "Ti", "Ti", "Ti", "Cl", "Cl", "Cl", "Cl", "Cl", "Cl", "Cl", "Cl", "Cl", "Cl", "Cl", "Cl", "Cl"], "positions_A": [[-9.986, 4.477, 20.145], [-9.987, 6.382, 21.808], [-9.991, 6.384, 18.482], [-6.69, 4.476, 20.14], [-6.689, 6.379, 21.806], [-6.688, 6.38, 18.472], [-8.338, 7.333, 20.141], [-8.34, 9.237, 21.803], [-8.34, 9.235, 18.471], [-9.989, 10.188, 20.137], [-9.986, 12.091, 21.803], [-9.987, 12.094, 18.471], [-5.039, 7.328, 20.141], [-5.042, 9.232, 21.807], [-5.035, 9.23, 18.478], [-6.69, 10.186, 20.139], [-6.692, 12.09, 21.804], [-6.69, 12.089, 18.473], [-8.338, 13.045, 20.138], [-8.337, 14.948, 21.806], [-8.338, 14.955, 18.475], [-1.74, 7.329, 20.141], [-1.738, 9.233, 21.809], [-1.736, 9.237, 18.483], [-3.39, 10.185, 20.147], [-3.394, 12.092, 21.81], [-3.394, 12.089, 18.485], [-5.044, 13.044, 20.143], [-5.042, 14.949, 21.806], [-5.044, 14.947, 18.474], [-1.744, 13.046, 20.146], [-1.742, 14.952, 21.806], [-1.748, 14.948, 18.476], [-3.394, 15.901, 20.141], [-3.389, 17.804, 21.806], [-3.389, 17.804, 18.473], [-0.0, -0.009, 15.019], [-0.755, 3.072, 15.027], [-3.039, 0.882, 15.014], [-5.33, -1.31, 15.024], [-7.612, -3.519, 15.032], [-1.526, 6.154, 15.032], [-3.8, 3.958, 15.031], [-6.085, 1.763, 15.03], [-8.373, -0.438, 15.035], [-2.292, 9.231, 15.016], [-4.573, 7.036, 15.032], [-6.851, 4.831, 15.034], [-9.14, 2.633, 15.029], [-8.627, 4.393, 13.327], [-9.388, -3.957, 13.326], [-1.776, -0.44, 13.321], [-4.062, 8.791, 13.325], [-6.344, 6.592, 13.33], [-0.253, 4.835, 13.33], [-2.536, 2.638, 13.325], [-4.821, 0.441, 13.324], [-7.106, -1.758, 13.329], [-1.016, 7.91, 13.326], [-3.299, 5.715, 13.329], [-5.581, 3.517, 13.329], [-7.866, 1.318, 13.329], [-0.507, 9.667, 12.302], [-1.268, 1.319, 12.301], [-3.554, -0.879, 12.301], [-5.839, -3.077, 12.304], [-8.119, 6.152, 12.304], [-2.029, 4.397, 12.305], [-4.313, 2.199, 12.303], [-6.598, 0.0, 12.304], [-8.881, -2.197, 12.305], [-2.792, 7.472, 12.304], [-5.075, 5.275, 12.306], [-7.358, 3.075, 12.305], [-9.642, 0.878, 12.305], [0.001, -0.0, 11.035], [-0.761, 3.077, 11.036], [-3.045, 0.88, 11.035], [-5.33, -1.318, 11.036], [-7.613, -3.516, 11.037], [-1.523, 6.153, 11.037], [-3.806, 3.956, 11.037], [-6.09, 1.758, 11.037], [-8.374, -0.44, 11.037], [-2.284, 9.229, 11.035], [-4.568, 7.032, 11.037], [-6.851, 4.834, 11.037], [-9.135, 2.636, 11.036], [-8.628, 4.395, 9.768], [-9.389, -3.956, 9.768], [-1.776, -0.44, 9.768], [-4.06, 8.79, 9.768], [-6.344, 6.593, 9.768], [-0.254, 4.835, 9.768], [-2.538, 2.637, 9.768], [-4.821, 0.44, 9.768], [-7.105, -1.758, 9.768], [-1.015, 7.911, 9.768], [-3.299, 5.714, 9.768], [-5.582, 3.516, 9.768], [-7.866, 1.318, 9.768], [-0.507, 9.669, 8.745], [-1.269, 1.318, 8.745], [-3.552, -0.879, 8.745], [-5.836, -3.077, 8.745], [-8.12, 6.153, 8.745], [-2.03, 4.395, 8.745], [-4.314, 2.198, 8.745], [-6.598, 0.0, 8.745], [-8.881, -2.198, 8.745], [-2.791, 7.472, 8.745], [-5.075, 5.274, 8.745], [-7.359, 3.077, 8.745], [-9.643, 0.879, 8.745], [0.0, 0.0, 7.044], [-0.761, 3.077, 7.044], [-3.045, 0.879, 7.044], [-5.329, -1.318, 7.044], [-7.612, -3.516, 7.044], [-1.522, 6.153, 7.044], [-3.806, 3.956, 7.044], [-6.09, 1.758, 7.044], [-8.374, -0.44, 7.044], [-2.284, 9.23, 7.044], [-4.568, 7.032, 7.044], [-6.851, 4.835, 7.044], [-9.135, 2.637, 7.044]]}}], "run_times": ["starting structure from the learned potential PET-MAD (127 atoms): 37 s on 16 vCPUs (AMD EPYC).", "r²SCAN+rVV10 relaxation in our DFT code (127 atoms): 341 s on 60 vCPUs (AMD EPYC).", "r²SCAN+rVV10 single point in our DFT code (127 atoms): 608 s on 60 vCPUs (AMD EPYC).", "r²SCAN+rVV10 single points on the whole and its two parts in our DFT code (127 atoms): 95 s on 60 vCPUs (AMD EPYC)."]}